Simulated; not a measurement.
{"formula": "Sr2Zn2Si", "space_group": "C2/m", "property": "optical response and colour of a metal", "method": {"name": "r²SCAN", "program": "dft", "known_error": "In our tests on 21 metals, its reflectance near 633 nm missed the measured one by 4 percentage points in the median, but by 19 to 28 in copper, TiN and AuAl₂, and in an earlier test by 38 in VN."}, "notes": ["The spectrum is that of independent particles, without local fields or spin–orbit coupling. The free electrons' damping isn't calculated, but taken as 0.1 eV. The transitions between bands are smeared by 0.1 eV, and their lifetimes, which would smooth peaks and dips, are left out.", "A reflectance is a flat surface's at normal incidence, and the colour is that of its mirror reflection in daylight. They and ε are means over polarisations. The film is free-standing and has that mean ε, and the sunlight is AM1.5G. The sphere is far smaller than the wavelength, and a value for a range is a mean over photon energy.", "The lowest plasmon is taken as the first energy at which ε₁ rises through zero with an ε₂ under 2, or under 5 if that zero is sharp. The strongest peak of energy loss can lie far higher. Over 8 eV ε₁ often grazes zero, so the plasmon can be many eV wide, and another zero could have counted. Its energy hasn't been tested against measurement."], "values": {"unscreened_plasma_energy_of_free_electrons_eV": 2.28, "least_unscreened_plasma_energy_over_polarisations_eV": 1.75, "polarisation_of_plasmon_and_onset": "in the direction in which the crystal conducts best", "lowest_plasmon_eV": 11.03, "interband_onset_eV": null, "reflectance_percent": {"450 nm": 40, "550 nm": 46, "633 nm": 49, "650 nm": 49}, "permittivity_at_633_nm": {"ε1": -0.27, "ε2": 15}, "interband_ε2": {"0.5 eV": 40, "0.75 eV": 22, "1 eV": 17, "1.25 eV": 19, "1.5 eV": 18, "2 eV": 14, "3 eV": 8.3, "5 eV": 4.7}, "plasmonic_quality_−ε1/ε2_at_633_nm": 0.02, "colour_CIELAB": {"L*": 74, "a*": 0, "b*": 7, "C*": 7}, "sunlight_absorbed_by_an_opaque_piece_percent": 51, "daylight_through_a_10_nm_film_percent": 35, "width_of_hyperbolic_range_eV": 0.0, "absorption_of_a_small_sphere_in_water_um2_per_um3": {"400 to 700 nm": 23, "700 to 1350 nm": 6.7}, "mean_interband_ε2_from_800_to_2500_nm": 22}, "structure": {"cell": {"a": 11.723, "b": 4.306, "c": 11.643, "beta": 114.97}, "sites": [["Sr", "4i", 0.101, 0, 0.3935], ["Sr", "4i", 0.2989, 0, 0.8647], ["Zn", "4i", 0.035, 0, 0.9092], ["Zn", "4i", 0.3936, 0, 0.3817], ["Si", "4i", 0.4312, 0, 0.1815]], "relaxed_in": "r²SCAN", "starting_structure": "a calculated one from the Alexandria database"}, "ground_state": {"method": "r²SCAN", "program": "dft", "energy_above_hull_meV_per_atom": 38, "magnetic_order": "none"}, "notes_on_the_results": {"notes": ["The free electrons' plasma energy is 2.28 eV (2.7 along b, 2.2 at 26° from c and 1.7 at 51° from a). The plasmon is given for light polarised in the direction in which the crystal conducts best. That polarisation's ε₁ first rises through zero at 0.87 eV, but with an ε₂ of 15 that is too damped to count as a plasmon. The lowest zero that is sharp, or has little loss, is the plasmon at 11.03 eV.", "For light polarised in the direction in which the crystal conducts best, the ε₂ of the transitions between bands is already over 1 at 0.3 eV, the lowest energy that is looked at, so no onset is given. A clear window, in which it stays under 1 just above the plasmon, is looked for only where the plasmon lies under 5 eV.", "At 633 nm, by axis, ε is −2.5 + 13i at 11° from c, −1.3 + 17i along b and 3.0 + 14i at 35° from a. Depending on the polarisation, the reflectance runs from 44 to 52%, a contrast of 8 points.", "The absorption of a small sphere of it in water has no strong, clear peak between 0.5 and 5 eV, but rises to 99 μm² per μm³ by 5 eV. The sphere's plasmon needs ε₁ near −3.5 and a small ε₂.", "From 3.45 eV to 5.61 eV, ε₁ is negative for one polarisation and positive for another, and that is the widest of several such stretches. But to count as hyperbolic it has to be larger in size than ε₂ in both, and no such range is 0.05 eV wide. Within that stretch it comes nearest at 4.40 eV, where ε is −2.8 + 5.6i along b and 1.7 + 5.0i nearly perpendicular to the bc plane."]}, "run_times": {"this_property": ["r²SCAN single point with independent-particle optics (10 atoms, 240 k-points, 120-point k-mesh for the optics, 143 bands, k·p interpolation between the k-points): 28 s on 16 vCPUs (AMD EPYC)."]}}